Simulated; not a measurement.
{"what": "the Al 2p and O 1s XPS lines at a defect", "defect": "a vacancy of O", "place": "1.7 Å into the amorphous Al₂O₃ from interface 2, the lower cation-terminated (001) face of In₀.₅Ga₀.₅As under Al₂O₃", "stack": "Al₂O₃ on cation-terminated In₀.₅Ga₀.₅As(001)", "series": ["XPS lines: the O vacancy in a stack of Al₂O₃ on cation-terminated In₀.₅Ga₀.₅As(001), by its depth at interface 2, the lower cation-terminated (001) face of In₀.₅Ga₀.₅As under Al₂O₃"], "model": "The clean cell has 262 atoms and is 11.8 × 11.7 Å in the plane. It repeats 19 Å of In₀.₅Ga₀.₅As and 13 Å of amorphous Al₂O₃, with no vacuum. The cell is a periodic stack of 19 Å of In₀.₅Ga₀.₅As(001), at its own r²SCAN lattice in the plane, and 13 Å of amorphous Al₂O₃, of about 3.2 g/cm³. The alloy is ordered, with In and Ga in alternate planes that are normal to the interface. The channel's two faces have 19 In–O, 14 Ga–O and 2 Ga–H bonds. The film has just enough oxygen to close every shell. The learned potentials NEP89 and PET-MAD melted the film and cooled it over about 140 ps, with restraints that kept the faces' chosen bonds, the layers and a small dipole, and kept it from crystallising. It was chosen from several such quenches for a clean gap and a weak field in the channel, in r²SCAN. r²SCAN made and undid 12 defects in it, to let it settle, and relaxed its atoms and its period. A real interface has many local structures, and this is only one model. The disorder of so small a cell leaves a built-in field of about 0.5 V/nm in the film, in HSE06, which shifts its levels with depth.", "method": "XPS binding energies by ΔSCF in VASP 6.6.1, with plane waves to 420 eV and PAW potentials, in the screened hybrid HSE06, the meta-GGA r²SCAN and the GGA PBEsol, each self-consistent. A binding energy is the total energy with one core electron taken from one atom, less the ground state's, with the atoms held. The valence electrons relax about the hole. The hole is spherical and has no spin, and the other core electrons are frozen, so there are no multiplets, spin–orbit splittings, satellites or widths. The structures were relaxed beforehand in our DFT code's HSE06. The runs have the one k-point (¼, ¼, ¼). The electron leaves the cell, and the hole's periodic images are removed by this study's own solution of Komsa and Pasquarello's model, with the layers' calculated optical permittivities. That leaves a lone hole at its nearest interface, with the thick layer on each side going on for ever, and with any layer of under 8.5 Å between them as it is. No layer has free carriers. The defect has the lowest form that a search found near its site, from starts that were built by rule or proposed by learned potentials. It's named as it was built, and its bonds show what it became. Only a few of the added and near atoms have a hole. Most near ones were picked for a bond to an added atom or for the largest change of their potential in our DFT code, so they aren't typical. Each charge has the spin that a search for lower electronic states found in our DFT code, and keeps it with the hole. Of the charges that stayed at the defect, those given are up to three that HSE06 has lowest as the Fermi level crosses the gap of In₀.₅Ga₀.₅As, with the one at its top, and the neutral one of a bare O vacancy. None under −4 was tried, and those over +4 only for some impurities and added protons. The defect's own images are removed by that model too, with static permittivities, and its cell is lined up with the clean stack at the far atoms. The PAW files are Al_GW, As_GW, Ga_d, H, In_d and O. VASP's warning from BRMIX comes once, as a charged cell's run starts from neutral atoms' densities, and is harmless there. Where mixing didn't settle, a run went on by direct minimisation, and any error from FEXCP is that first try's.", "known_errors": "Against measurements, this study's HSE06 values (r²SCAN's at metals) were off on average by 0.32 eV (28.4%) in 55 shifts of atoms at interfaces or defects (with the right sign in 50 of the 51 of 0.3 eV or more), 0.33 eV (12.1%) in 16 shifts between layers (with the right sign in 16 of the 16 of 0.3 eV or more) and 0.42 eV (42% of a typical shift of 1 eV) in 38 lines counted from another element's or from a metal's Fermi level. Our marks are 25% with nine right signs in ten for each of the first two groups, and 0.5 eV for the third. By those, the first misses. Without GeO₂'s values, whose miss led us to change Ge's PAW file, the first group was 0.29 eV (26.6%) off, and the first misses. 49 more measured values have no calculated one. A measured peak's assignment to a bonding is itself often inferred, and some were measured on another shell, as Ga's and Ge's 3d. Of the shifts in the first two groups, O's 12 were 0.50 eV (32.1%) off. As a test of the frozen core, HSE06's shifts between gas molecules were set against all-electron ΔSCF in PySCF: Al 2p was, on average over 2 shifts, 0.15 eV (12%) off; O 1s was, on average over 15 shifts, 0.02 eV (1%) off. In r²SCAN, a cell of twice the area moved six shifts in three clean stacks by up to 0.04 eV (4% of a shift of 1 eV), and a 4 × 4 mesh of k-points by up to 0.01. A shift between two layers includes this model's interface dipole. Its error can only be judged from the band offsets, which have the functional's own error too. In our DFT code's HSE06 its barrier for holes from In₀.₅Ga₀.₅As into amorphous Al₂O₃, as a mean over its interfaces, is 0.50 eV (19%) under one laboratory's measurement. Over this study's defects the size checks average 0.02, 0.03 and 0.07 eV at charges 0, ±1 and ±2 (about 9, 3 and 6% of the initial-state changes), though far-reaching forms have none. At ±3 and ±4, where few have one, the correction for the defect's images averages 0.4 eV (25%). No higher charge has one, so those are the least sure. ", "notes": ["With the defect in charge 0, some of its carriers may lie in one of the stack's own traps, and not on the defect; 7 bonds beyond the defect's own atoms have formed or broken, so the changes include a rearrangement of the stack."], "conventions": "A shift is positive where the binding energy is higher, and counts from a layer's mean line in the clean stack: Al 2p and O 1s from that of the amorphous Al₂O₃. A mean line is that of the layer's regular inner atoms, with their mean initial state and the mean screening of up to three of them. A shift's initial-state part is that of the core's Kohn–Sham level in the ground state, and its final-state part is the rest, which comes from how the hole is screened. Each binding energy is calculated as a difference from the same line in a gas, and put on an absolute scale by the measured Al 2p at 79.33 eV in Al(C₅H₇O₂)₃ (as given in Schaaf, Lawrence Berkeley Laboratory preprint LBL-4176, 1975, on an old scale that is probably about 0.2 eV low) and O 1s at 539.9 eV in H₂O (as given in Huang, J. Chem. Theory Comput., 20, 7990, 2024). A shift uses no measured value. The valence edge of In₀.₅Ga₀.₅As is its bulk's, at the layer's middle in the clean stack, in each functional's own bands, and a crystal's includes spin–orbit coupling. Its distance from this cell's last filled level is our DFT code's, with r²SCAN's for PBEsol. A measurement from the Fermi level is higher by that level's height over the edge. An IAO charge is an atom's charge in our DFT code's intrinsic atomic orbitals, in HSE06, without the hole. Atoms keep their numbers in the clean stack. A depth counts from the plane that divides two layers, which an interface's own atoms can lie on either side of. Interface 1 is the upper cation-terminated (001) face of In₀.₅Ga₀.₅As under Al₂O₃. Interface 2 is the lower cation-terminated (001) face of In₀.₅Ga₀.₅As under Al₂O₃. Added atoms follow the last. A change is an atom's binding energy with the defect, less its own in the clean stack. Places in Å count from the defect's centre, with z across the layers. In the model of the images the defect is three Gaussian charges of either sign, at that centre and 4 Å above and below it, which add up to its own and are fitted to the far atoms' levels. A size check is what a cell of twice the area, relaxed again, would add to a line's initial-state part, going by the potential at that atom in our DFT code's HSE06. The values don't include it.", "mean_lines_of_the_clean_stack": [{"line": "Al 2p", "layer": "amorphous Al₂O₃", "inner_atoms": 35, "of_which_a_hole_counts_in_the_mean": 3, "shift_eV": "the zero", "Al 2p binding energy from the valence edge of In₀.₅Ga₀.₅As, eV": {"HSE06": 74.05, "r²SCAN": 74.25, "PBEsol": 74.39}, "standard_deviation_of_their_initial_state_shifts_in_PBEsol_eV": 0.31, "slope_of_the_layer's_initial_state_shifts_along_z_in_PBEsol_eV_per_nm": -0.34}, {"line": "O 1s", "layer": "amorphous Al₂O₃", "inner_atoms": 50, "of_which_a_hole_counts_in_the_mean": 3, "shift_eV": "the zero", "O 1s binding energy from the valence edge of In₀.₅Ga₀.₅As, eV": {"HSE06": 530.66, "r²SCAN": 530.93, "PBEsol": 531.13}, "slope_of_the_layer's_initial_state_shifts_along_z_in_PBEsol_eV_per_nm": -0.34, "part of the line that is screening by the other layers, in the continuum model, eV": -0.15}], "the_same_atoms_in_the_clean_stack": [{"atom": "Al221", "place": "3.2 Å into the amorphous Al₂O₃ from interface 2", "bonds_angstrom": {"O175": 1.812, "O228": 1.837, "O240": 1.863, "O169": 1.893, "O194": 1.974}, "iao_charge": 1.29, "Al 2p shift, eV": {"HSE06": -0.47, "r²SCAN": -0.45}, "parts_of_PBEsol's_shift_eV": {"initial_state": -0.31}}, {"atom": "O228", "place": "2.8 Å into the amorphous Al₂O₃ from interface 2", "bonds_angstrom": {"Al187": 1.738, "Al221": 1.837}, "bond_angles_degrees": [104], "iao_charge": -0.92, "O 1s shift, eV": {"HSE06": -1.43, "r²SCAN": -1.42, "PBEsol": -1.35}, "parts_of_PBEsol's_shift_eV": {"initial_state": -0.76, "final_state": -0.59}}, {"atom": "O169", "place": "2.7 Å into the amorphous Al₂O₃ from interface 2", "bonds_angstrom": {"Al237": 1.707, "Al140": 1.806, "Al221": 1.893}, "bond_angles_degrees": [97, 111, 122], "iao_charge": -0.91, "O 1s shift, eV": {"HSE06": -0.66, "r²SCAN": -0.66, "PBEsol": -0.64}, "parts_of_PBEsol's_shift_eV": {"initial_state": -0.55, "final_state": -0.09}}], "with_the_defect": [{"charge": "+2", "net_spin_moment_mu_B": 0, "place": "1.7 Å into the amorphous Al₂O₃ from interface 2", "new_bonds_angstrom": {"In3–O118": 2.17, "Al220–O228": 1.84}, "broken_bonds_angstrom": {"In3–O128": 3.34}, "atoms_with_a_hole": [{"atom": "Al221", "which": "2.0 Å from the defect's centre", "place": "3.4 Å into the amorphous Al₂O₃ from interface 2", "bonds_angstrom": {"O228": 1.75, "O240": 1.768, "O169": 1.78, "O194": 1.802}, "iao_charge": 1.33, "Al 2p shift, eV": {"HSE06": 1.02, "r²SCAN": 1.0, "PBEsol": 0.95}, "parts_of_PBEsol's_shift_eV": {"final_state": -0.01}, "change_eV": {"HSE06": 1.49, "PBEsol": 1.39}, "parts_of_PBEsol's_change_eV": {"initial_state": 1.27, "final_state": 0.12}, "size_check_eV": 0.02}, {"atom": "O228", "which": "1.7 Å from the defect's centre", "place": "2.2 Å into the amorphous Al₂O₃ from interface 2", "bonds_angstrom": {"Al221": 1.75, "Al187": 1.837, "Al220": 1.841}, "bond_angles_degrees": [111, 113, 135], "iao_charge": -0.89, "O 1s shift, eV": {"HSE06": 1.48, "PBEsol": 1.33}, "parts_of_PBEsol's_shift_eV": {"initial_state": 1.56, "final_state": -0.23}, "change_eV": {"HSE06": 2.91, "r²SCAN": 2.86, "PBEsol": 2.68}, "parts_of_PBEsol's_change_eV": {"initial_state": 2.31}, "size_check_eV": 0.01}, {"atom": "O169", "which": "2.2 Å from the defect's centre", "place": "2.7 Å into the amorphous Al₂O₃ from interface 2", "bonds_angstrom": {"Al237": 1.774, "Al221": 1.78, "Al140": 1.804}, "bond_angles_degrees": [101, 111, 121], "iao_charge": -0.9, "O 1s shift, eV": {"HSE06": 1.31, "r²SCAN": 1.28, "PBEsol": 1.17}, "parts_of_PBEsol's_shift_eV": {"initial_state": 1.22, "final_state": -0.05}, "change_eV": {"HSE06": 1.97, "r²SCAN": 1.94, "PBEsol": 1.81}, "parts_of_PBEsol's_change_eV": {"initial_state": 1.77, "final_state": 0.04}, "size_check_eV": 0.01}], "near_atoms_angstrom": {"O228": [-1.59, 0.07, -0.5], "Al220": [-0.75, 1.61, 0.07], "Al221": [-0.66, -0.82, -1.69], "O169": [0.53, -1.92], "O120": [-0.47, 1.33, 1.78], "O128": [1.73, -0.63], "Al140": [1.97, -1.27, -0.08], "O260": [0.66, 2.38], "Ga8": [0.27, 2.64], "O178": [2.46, -0.09, -1.29], "O240": [0.22, 0.23, -2.81], "Al187": [-3.02, -0.92, 0.09], "O127": [-2.29, -2.51, 0.34], "O125": [-2.14, 2.64, 0.3], "Al193": [1.92, 1.02, -2.82], "O194": [-1.82, -2.0], "O215": [-1.55, 2.49, -2.22]}, "PBEsol's initial-state changes of the near atoms' lines, with no hole, eV": {"O228 1s": 2.31, "Al220 2p": 1.26, "Al221 2p": 1.27, "O169 1s": 1.77, "O120 1s": 0.56, "O128 1s": -0.55, "Al140 2p": 0.55, "O260 1s": 0.81, "Ga8 2p": 0.09, "O178 1s": 0.82, "O240 1s": 1.09, "Al187 2p": 1.47, "O127 1s": 0.64, "O125 1s": 0.46, "O194 1s": 1.27, "O215 1s": 1.09}}, {"charge": "0", "net_spin_moment_mu_B": 0, "place": "1.7 Å into the amorphous Al₂O₃ from interface 2", "new_bonds_angstrom": {"In3–O118": 2.16, "O165–Al213": 1.99, "Al218–O254": 1.97, "Al220–O228": 1.84}, "broken_bonds_angstrom": {"In3–O128": 3.45, "In7–O117": 2.58, "O132–Al152": 2.66, "Al206–O254": 2.44}, "atoms_with_a_hole": [{"atom": "Al221", "which": "1.9 Å from the defect's centre", "place": "3.3 Å into the amorphous Al₂O₃ from interface 2", "bonds_angstrom": {"O228": 1.746, "O240": 1.768, "O169": 1.77, "O194": 1.792}, "iao_charge": 1.33, "parts_of_PBEsol's_shift_eV": {"initial_state": 0.45, "final_state": -0.03}, "change_eV": {"HSE06": 0.9}, "parts_of_PBEsol's_change_eV": {"final_state": 0.09}, "size_check_eV": 0.0}, {"atom": "O228", "which": "1.6 Å from the defect's centre", "place": "2.2 Å into the amorphous Al₂O₃ from interface 2", "bonds_angstrom": {"Al221": 1.746, "Al220": 1.842, "Al187": 1.857}, "bond_angles_degrees": [110, 113, 137], "iao_charge": -0.89, "parts_of_PBEsol's_shift_eV": {"initial_state": 1.13, "final_state": -0.25}, "parts_of_PBEsol's_change_eV": {"final_state": 0.34}, "size_check_eV": 0.02}, {"atom": "O169", "which": "2.3 Å from the defect's centre", "place": "2.7 Å into the amorphous Al₂O₃ from interface 2", "bonds_angstrom": {"Al237": 1.767, "Al221": 1.77, "Al140": 1.798}, "bond_angles_degrees": [101, 114, 118], "iao_charge": -0.9, "parts_of_PBEsol's_shift_eV": {"final_state": -0.04}, "parts_of_PBEsol's_change_eV": {"final_state": 0.05}, "size_check_eV": -0.02}], "near_atoms_angstrom": {"O228": [-1.5, -0.02, -0.45], "Al220": [-0.69, 1.53, 0.12], "Al221": [-0.57, -1.64], "O128": [1.66, -0.58, 1.43], "O169": [0.62, -1.99, -0.95], "O120": [-0.45, 1.38, 1.84], "Al140": [2.0, -1.29, -0.03], "O260": [0.71, 2.25, -0.71], "O178": [2.5, -0.14, -1.3], "O240": [0.28, 0.14, -2.82], "Ga8": [0.75, 0.24, 2.73], "Al187": [-3.0, -1.02, 0.01], "O125": [-2.09, 2.58, 0.26], "Al193": [1.96, 0.95, -2.83], "O127": [-2.39, -2.64, 0.24], "O194": [-1.62, -2.12], "O215": [-1.52, 2.44, -2.28]}, "PBEsol's initial-state changes of the near atoms' lines, with no hole, eV": {"O120 1s": 0.02, "O240 1s": 0.7, "O125 1s": 0.06}}], "agreement_of_the_functionals_on_the_changes": {"margin": 0.1, "all methods": {"on_each_atom's_sign": {"agree": 6, "disagree": 0}, "on_each_pair's_order": {"agree": 14, "disagree": 0, "too_close_to_tell": 1}}, "r²SCAN against HSE06": {"on_each_atom's_sign": {"agree": 6, "disagree": 0}, "on_each_pair's_order": {"agree": 14, "disagree": 0, "too_close_to_tell": 1}, "mean_difference": -0.0317, "mean_absolute_difference_as_percent_of_the_mean_size": 1.7, "mean_absolute_difference_in_changes_between_atoms_as_percent_of_their_mean_size": 1.7}, "PBEsol against HSE06": {"on_each_atom's_sign": {"agree": 6, "disagree": 0}, "on_each_pair's_order": {"agree": 14, "disagree": 0, "too_close_to_tell": 1}, "mean_absolute_difference_as_percent_of_the_mean_size": 7.0, "mean_absolute_difference_in_changes_between_atoms_as_percent_of_their_mean_size": 9.6}}, "median minutes for one hole on 32 CPUs, with each functional starting from the last one's orbitals": {"PBEsol": 5.9, "r²SCAN": 8.5, "HSE06": 49.0}, "run_times": ["single points of the ground state in VASP, in PBEsol, then r²SCAN, then HSE06, 3 runs (261 to 262 atoms): 4,577 to 5,646 s each on 32 vCPUs (AMD EPYC).", "single points with a core hole in VASP, in PBEsol, then r²SCAN, then HSE06, 15 runs (261 to 262 atoms): 2,151 to 5,017 s each on 32 vCPUs (AMD EPYC, Intel Xeon)."]}